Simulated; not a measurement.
{"formula": "K2Ce2PuS6", "space_group": "C2/m", "property": "magnetic ground state among collinear orders", "method": {"name": "r²SCAN+rVV10", "program": "dft", "known_error": "On compounds of Ce, Yb and the actinides in our tests, it told rightly whether a magnet has a net moment or is an antiferromagnet in 29 of 41, and gave moments to 30 of 43 that have no magnetic order."}, "notes": ["The moments are spins alone, and a site's is that within a sphere whose radius is about 0.4 of its atom's shortest bond.", "A label such as S1 counts that element's sites, in the structure's order.", "The values with spin–orbit coupling rest on a further run, with no atom moved and the spins started along c. All the others leave it out. A small change in Ce's spin doesn't show that the coupling matters little.", "The polarisation is averaged over about 0.1 eV.", "One compound that might be among its lowest competing phases, CePu₂S₅ (structure by analogy, space group Pna2_1, with 32 atoms in its primitive cell), went uncalculated, so the energy above the hull may be too low.", "r²SCAN leaves the 4f electron of trivalent Ce at the Fermi level, which can make an insulator a metal. A partly filled 4f shell has several states in r²SCAN, and a calculation can end in one that is up to 0.1 eV per atom above the lowest.", "A partly filled 5f shell has several states in r²SCAN, and a calculation can end in one that is up to 0.1 eV per atom above the lowest, with another gap and another ranking of the magnetic orders.", "The moments on plutonium are the spins alone, without the orbital moment, which opposes the spin and is usually as large or larger. The real moments on plutonium, and their order, may be quite different, or they may vanish. With five 5f electrons plutonium's real moment is about 1 μB at most, and with six it is zero, so a larger spin here doesn't mean a larger real moment.", "r²SCAN+rVV10 can give a metal moments that are too large, or that the real one lacks, and can choose the wrong order.", "The moment on Ce is the spin alone, without the orbital moment, which opposes the spin and is usually larger."], "caution": "Some of these results are doubtful; see the notes after them.", "structure": {"cell": {"a": 7.136, "b": 12.398, "c": 7.68, "beta": 108.06}, "sites": [["K", "4g", 0, 0.1668, 0], ["Ce", "4h", 0, 0.3344, 0.5], ["Pu", "2c", 0, 0, 0.5], ["S", "4i", 0.2621, 0, 0.2997], ["S", "8j", 0.2304, 0.1682, 0.6996]], "relaxed_in": "r²SCAN+rVV10", "starting_structure": "a calculated one from the Alexandria database"}, "values": {"magnetic_order": "ferromagnetic", "kind_of_order_is_decided_in_this_method": false, "net_moment_μB_per_formula_unit": 6.0, "magnetisation_T": 0.22, "site_moments_μB": {"Ce": 0.64, "Pu": 4.6, "S1": -0.05, "S2": -0.05}, "spin_polarisation_at_fermi_level_percent": 100, "whole_band_gap_of_the_insulating_spin_eV": 2.67, "with_spin_orbit": {"sizes_of_spin_moments_μB": {"Ce": 0.67, "Pu": 4.33}, "net_spin_moment_μB_per_formula_unit": 5.81}, "without_it_on_the_same_k_points": {"sizes_of_spin_moments_μB": {"Ce": 0.64, "Pu": 4.6}, "net_spin_moment_μB_per_formula_unit": 6.0}, "list_of_orders": [{"order": "parallel spins", "energy_meV_per_magnetic_atom": 0}, {"order": "spins opposed in none of the Pu–Pu pairs at 7.14 Å, none at 7.15 Å, none of the Ce–Pu pairs at 4.15 Å and all at 7.68 Å", "energy_meV_per_magnetic_atom": 0.0}, {"order": "spins opposed in all of the Pu–Pu pairs at 7.14 Å, half at 7.15 Å, none of the Ce–Pu pairs at 4.15 Å and half at 7.68 Å", "energy_meV_per_magnetic_atom": 1.8}, {"order": "Ce opposed to Pu (spins opposed in none of the Pu–Pu pairs at 7.14 Å, none at 7.15 Å, all of the Ce–Pu pairs at 4.15 Å and all at 7.68 Å)", "energy_meV_per_magnetic_atom": 11.4}]}, "ground_state": {"method": "r²SCAN+rVV10", "program": "dft", "energy_above_hull_meV_per_atom": 32}, "notes_on_the_results": {"notes": ["By their coarse meshes of k-points, the list's energies can be several meV off.", "The magnetic order is undecided, since the lowest states are too close to rank with confidence. One of them has opposed spins and no net moment, and the values are for another.", "This is the lowest state found from 12 collinear starts. The list's distances and energies, per Ce or Pu atom, are from rougher runs with fewer k-points, on the structure relaxed from parallel spins. The list leaves out further states, from +3.2 up.", "The ground state's Fermi level lies less than 0.1 eV below a gap of about 0.6 eV, with 1 hole between them for every 11 atoms. It is a half-metal, with its gap in the minority spin. r²SCAN puts the filled 5f levels of plutonium too high and the empty ones too low, which can close a gap, and then makes its magnetic order and spin polarisation unreliable.", "Spin–orbit coupling takes the ground state's density of states at the Fermi level from 1.12 to 1.40 per eV per atom. So large a change may come from a sharp peak, and is then unreliable."]}}